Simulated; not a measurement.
{"material": "Sn(100) on Co-ended CoSi(111) (FeSi structure)", "family": "metal films on silicides and a germanide", "design": {"metal": "Sn(100)", "substrate": "CoSi(111):Co"}, "interface": "Sn(100) on Co-ended CoSi(111) (FeSi structure)", "metal_structure": "β-tin", "model": "A clean film on a clean face, at 0 K. It is strained to a common cell with at least six of its atoms to a layer, and never to a smaller one or a multiple of that, even where the two lattices match, so it usually meets the face at many different sites. The work of adhesion is the work to part them, or twice the metal's surface energy if that is less. The contact angle follows from it by the Young–Dupré equation.", "method": "r²SCAN+rVV10 with PAW at 450 eV, in the DFT code. The learned potential PET-MAD searched for the face's reconstruction and the film's placing, and DFT relaxed the lowest that it found, with the ceramic's lower half held and the film's outer layers rigid. There is no dipole correction. Each material's crystal and surface energy, and an insulator's band edges, were calculated once beforehand, and aren't among this design's timed runs.", "check_against_measurements": {"summary": "No measurement of wetting was found for these crystals, so the values are unchecked. On insulating oxides and halides, the same method's changes were 0.73 J/m² off, against 0.84 for predicting none.", "properties": {}}, "warnings": ["This face's ending names its highest atoms, or an ionic crystal's highest cation, which needn't make up its whole outer plane."], "caution": "Some of these results are doubtful; see the notes after them.", "work_of_adhesion_J_per_m2": 1.19, "work_to_part_J_per_m2": 1.91, "work_to_part_before_sides_relax_J_per_m2": 2.41, "work_to_part_by_PET_MAD_J_per_m2": 1.52, "given_back_as_sides_relax_J_per_m2": {"film": 0.36, "ceramic": 0.15}, "contact_angle_degrees": 0, "metal_surface_energy_J_per_m2": 0.59, "ceramic_surface_energy_mean_of_both_faces_J_per_m2": 2.83, "first_layer_above_highest_ceramic_atom_angstrom": 1.58, "first_layer_to_nearest_ceramic_atom": {"Sn–Co": {"least_angstrom": 2.57, "mean_angstrom": 2.67, "film_atoms": 14, "film_atoms_near_the_least": 14, "near_means_within_angstrom": 0.35}, "Sn–Si": {"least_angstrom": 2.75, "mean_angstrom": 2.89, "film_atoms": 14, "film_atoms_near_the_least": 14, "near_means_within_angstrom": 0.35}}, "in_the_top_angstrom_of_a_cell_of_the_bare_face": "1 Co and 3 Si", "area_angstrom2": 132.7, "film_principal_strains": [0.0547, -0.0294], "angle_as_laid_between_film_shortest_in_plane_bond_and_face_shortest_repeat_degrees": 13.9, "k_mesh": [4, 1, 1], "crystals": ["CoSi is indexed in P213, with a = 4.376 Å, as DFT relaxed it. It started from the Crystallography Open Database's entry 1010036, which PET-MAD relaxed first."], "structure_relaxed_by_PET_MAD": {"cell_angstrom": [[6.188, 0.0, 0.0], [-0.0, 21.436, 0.0], [0.0, 0.0, 31.405]], "elements": ["Co", "Co", "Co", "Co", "Si", "Si", "Si", "Si", "Si", "Si", "Si", "Si", "Si", "Si", "Si", "Si", "Co", "Co", "Co", "Co", "Co", "Co", "Co", "Co", "Co", "Co", "Co", "Co", "Si", "Si", "Si", "Si", "Co", "Co", "Co", "Co", "Si", "Si", "Si", "Si", "Si", "Si", "Si", "Si", "Si", "Si", "Si", "Si", "Co", "Co", "Co", "Co", "Co", "Co", "Co", "Co", "Co", "Co", "Co", "Co", "Si", "Si", "Si", "Si", "Co", "Co", "Co", "Co", "Si", "Si", "Si", "Si", "Si", "Si", "Si", "Si", "Si", "Si", "Si", "Si", "Co", "Co", "Co", "Co", "Co", "Co", "Co", "Co", "Co", "Co", "Co", "Co", "Si", "Si", "Si", "Si", "Co", "Co", "Co", "Co", "Si", "Si", "Si", "Si", "Si", "Si", "Si", "Si", "Si", "Si", "Si", "Si", "Co", "Co", "Co", "Co", "Co", "Co", "Co", "Co", "Co", "Co", "Co", "Co", "Si", "Si", "Si", "Si", "Sn", "Sn", "Sn", "Sn", "Sn", "Sn", "Sn", "Sn", "Sn", "Sn", "Sn", "Sn", "Sn", "Sn", "Sn", "Sn", "Sn", "Sn", "Sn", "Sn", "Sn", "Sn", "Sn", "Sn", "Sn", "Sn", "Sn", "Sn", "Sn", "Sn", "Sn", "Sn", "Sn", "Sn", "Sn", "Sn", "Sn", "Sn", "Sn", "Sn", "Sn", "Sn", "Sn", "Sn", "Sn", "Sn", "Sn", "Sn", "Sn", "Sn", "Sn", "Sn", "Sn", "Sn", "Sn", "Sn"], "positions_angstrom": [[6.195, 17.88, 15.308], [3.078, 1.792, 15.282], [6.204, 7.136, 15.304], [3.104, 12.504, 15.319], [3.757, 21.172, 14.612], [0.671, 5.082, 14.554], [3.674, 10.423, 14.56], [0.587, 15.792, 14.582], [4.107, 18.37, 14.502], [0.967, 2.274, 14.57], [4.093, 7.614, 14.578], [1.016, 13.036, 14.561], [1.459, 19.449, 14.553], [4.554, 3.371, 14.587], [1.495, 8.698, 14.54], [4.615, 14.04, 14.572], [5.522, 20.013, 13.835], [2.422, 3.912, 13.841], [5.504, 9.287, 13.844], [2.432, 14.673, 13.851], [2.2, 17.374, 13.838], [5.276, 1.322, 13.848], [2.21, 6.656, 13.861], [5.314, 11.997, 13.853], [4.664, 16.193, 13.836], [1.592, 0.126, 13.889], [4.695, 5.484, 13.863], [1.561, 10.848, 13.835], [6.196, 17.86, 13.026], [3.093, 1.787, 13.022], [6.19, 7.14, 13.027], [3.102, 12.507, 13.04], [3.098, 19.654, 12.772], [6.189, 3.576, 12.768], [3.092, 8.923, 12.766], [6.197, 14.288, 12.764], [3.674, 17.532, 12.069], [0.578, 1.446, 12.107], [3.681, 6.795, 12.101], [0.586, 12.167, 12.08], [0.963, 20.221, 12.101], [4.06, 4.131, 12.105], [0.966, 9.484, 12.077], [4.065, 14.843, 12.08], [4.642, 21.223, 12.102], [1.557, 5.131, 12.094], [4.641, 10.489, 12.085], [1.548, 15.858, 12.086], [5.534, 16.452, 11.314], [2.436, 0.378, 11.322], [5.537, 5.732, 11.315], [2.443, 11.093, 11.315], [5.294, 19.139, 11.311], [2.199, 3.056, 11.31], [5.294, 8.413, 11.313], [2.205, 13.777, 11.318], [1.549, 18.005, 11.312], [4.643, 1.926, 11.31], [1.554, 7.276, 11.318], [4.646, 12.637, 11.319], [3.096, 19.657, 10.478], [0.001, 3.573, 10.478], [3.096, 8.929, 10.475], [0.003, 14.291, 10.473], [0.0, 0.0, 10.261], [3.094, 5.359, 10.261], [-0.0, 10.718, 10.261], [3.094, 16.077, 10.261], [0.584, 19.331, 9.543], [3.678, 3.254, 9.543], [0.584, 8.613, 9.543], [3.678, 13.972, 9.543], [0.979, 16.624, 9.544], [4.073, 0.547, 9.544], [0.979, 5.906, 9.544], [4.073, 11.265, 9.544], [4.626, 17.635, 9.543], [1.531, 1.558, 9.543], [4.626, 6.917, 9.543], [1.531, 12.276, 9.543], [2.424, 18.264, 8.772], [5.518, 2.187, 8.772], [2.424, 7.546, 8.772], [5.518, 12.905, 8.772], [2.23, 20.923, 8.772], [5.324, 4.846, 8.772], [2.23, 10.205, 8.772], [5.324, 15.564, 8.772], [4.63, 19.762, 8.772], [1.536, 3.684, 8.772], [4.63, 9.044, 8.772], [1.536, 14.403, 8.772], [0.0, -0.0, 8.02], [3.095, 5.359, 8.02], [0.0, 10.718, 8.02], [3.095, 16.077, 8.02], [0.0, 17.863, 7.8], [3.094, 1.786, 7.8], [0.0, 7.145, 7.8], [3.094, 12.504, 7.8], [3.645, 21.104, 6.868], [0.551, 5.026, 6.868], [3.645, 10.386, 6.868], [0.551, 15.745, 6.868], [4.078, 18.446, 6.869], [0.984, 2.369, 6.869], [4.078, 7.728, 6.869], [0.984, 13.087, 6.869], [1.56, 19.4, 6.868], [4.654, 3.323, 6.868], [1.56, 8.682, 6.868], [4.654, 14.041, 6.868], [5.581, 20.04, 6.369], [2.487, 3.963, 6.369], [5.581, 9.322, 6.369], [2.487, 14.681, 6.369], [2.189, 17.301, 6.369], [5.283, 1.224, 6.369], [2.189, 6.583, 6.369], [5.283, 11.942, 6.369], [4.607, 16.25, 6.368], [1.513, 0.172, 6.368], [4.607, 5.532, 6.368], [1.513, 10.891, 6.368], [0.001, 17.863, 5.5], [3.095, 1.786, 5.5], [0.001, 7.145, 5.5], [3.095, 12.504, 5.5], [9.318, 16.078, 16.005], [8.116, 18.594, 17.152], [7.806, 21.667, 16.746], [8.32, 25.16, 16.805], [8.309, 28.302, 16.806], [6.196, 32.113, 16.009], [7.83, 35.13, 17.287], [5.812, 16.326, 17.416], [4.954, 19.724, 16.815], [5.078, 23.052, 16.895], [5.17, 26.524, 16.786], [4.878, 29.693, 17.235], [2.736, 31.994, 17.28], [4.826, 34.56, 17.317], [4.704, 14.676, 20.127], [4.831, 17.778, 20.064], [4.92, 20.818, 20.038], [4.891, 23.878, 19.972], [4.918, 26.906, 19.98], [4.92, 29.991, 20.136], [4.762, 33.0, 20.049], [7.831, 15.122, 20.085], [7.934, 18.157, 20.079], [8.025, 21.244, 19.988], [7.978, 24.276, 19.924], [8.0, 27.318, 20.048], [7.986, 30.346, 20.085], [7.855, 33.424, 20.055], [7.965, 15.998, 22.972], [7.965, 19.06, 22.972], [7.965, 22.123, 22.972], [7.965, 25.185, 22.972], [7.965, 28.247, 22.972], [7.965, 31.31, 22.972], [7.965, 34.372, 22.972], [4.871, 16.764, 22.972], [4.871, 19.826, 22.972], [4.871, 22.888, 22.972], [4.871, 25.951, 22.972], [4.871, 29.013, 22.972], [4.871, 32.075, 22.972], [4.871, 35.138, 22.972], [4.871, 14.467, 25.905], [4.871, 17.529, 25.905], [4.871, 20.592, 25.905], [4.871, 23.654, 25.905], [4.871, 26.716, 25.905], [4.871, 29.779, 25.905], [4.871, 32.841, 25.905], [7.965, 15.232, 25.905], [7.965, 18.295, 25.905], [7.965, 21.357, 25.905], [7.965, 24.42, 25.905], [7.965, 27.482, 25.905], [7.965, 30.544, 25.905], [7.965, 33.606, 25.905]]}, "structure_relaxed_by_DFT": {"cell_angstrom": [[6.188, 0.0, 0.0], [-0.0, 21.436, 0.0], [0.0, 0.0, 31.405]], "elements": ["Co", "Co", "Co", "Co", "Si", "Si", "Si", "Si", "Si", "Si", "Si", "Si", "Si", "Si", "Si", "Si", "Co", "Co", "Co", "Co", "Co", "Co", "Co", "Co", "Co", "Co", "Co", "Co", "Si", "Si", "Si", "Si", "Co", "Co", "Co", "Co", "Si", "Si", "Si", "Si", "Si", "Si", "Si", "Si", "Si", "Si", "Si", "Si", "Co", "Co", "Co", "Co", "Co", "Co", "Co", "Co", "Co", "Co", "Co", "Co", "Si", "Si", "Si", "Si", "Co", "Co", "Co", "Co", "Si", "Si", "Si", "Si", "Si", "Si", "Si", "Si", "Si", "Si", "Si", "Si", "Co", "Co", "Co", "Co", "Co", "Co", "Co", "Co", "Co", "Co", "Co", "Co", "Si", "Si", "Si", "Si", "Co", "Co", "Co", "Co", "Si", "Si", "Si", "Si", "Si", "Si", "Si", "Si", "Si", "Si", "Si", "Si", "Co", "Co", "Co", "Co", "Co", "Co", "Co", "Co", "Co", "Co", "Co", "Co", "Si", "Si", "Si", "Si", "Sn", "Sn", "Sn", "Sn", "Sn", "Sn", "Sn", "Sn", "Sn", "Sn", "Sn", "Sn", "Sn", "Sn", "Sn", "Sn", "Sn", "Sn", "Sn", "Sn", "Sn", "Sn", "Sn", "Sn", "Sn", "Sn", "Sn", "Sn", "Sn", "Sn", "Sn", "Sn", "Sn", "Sn", "Sn", "Sn", "Sn", "Sn", "Sn", "Sn", "Sn", "Sn", "Sn", "Sn", "Sn", "Sn", "Sn", "Sn", "Sn", "Sn", "Sn", "Sn", "Sn", "Sn", "Sn", "Sn"], "positions_angstrom": [[6.215, 17.882, 15.313], [3.07, 1.796, 15.289], [6.204, 7.132, 15.302], [3.115, 12.498, 15.309], [3.767, 21.191, 14.607], [0.67, 5.088, 14.54], [3.673, 10.423, 14.558], [0.589, 15.807, 14.563], [4.128, 18.378, 14.499], [0.975, 2.263, 14.532], [4.095, 7.591, 14.565], [1.024, 13.039, 14.558], [1.452, 19.463, 14.549], [4.527, 3.38, 14.567], [1.484, 8.676, 14.514], [4.623, 14.027, 14.548], [5.53, 20.008, 13.82], [2.414, 3.898, 13.822], [5.502, 9.271, 13.851], [2.44, 14.67, 13.862], [2.199, 17.377, 13.856], [5.257, 1.335, 13.836], [2.195, 6.649, 13.848], [5.31, 11.981, 13.86], [4.668, 16.204, 13.851], [1.602, 0.137, 13.879], [4.701, 5.495, 13.845], [1.555, 10.849, 13.848], [6.197, 17.868, 13.016], [3.089, 1.784, 13.011], [6.189, 7.133, 13.013], [3.102, 12.501, 13.027], [3.097, 19.656, 12.785], [6.184, 3.577, 12.772], [3.093, 8.923, 12.772], [6.201, 14.289, 12.767], [3.672, 17.529, 12.067], [0.572, 1.442, 12.089], [3.679, 6.79, 12.088], [0.584, 12.16, 12.075], [0.961, 20.226, 12.09], [4.052, 4.137, 12.089], [0.962, 9.487, 12.07], [4.064, 14.85, 12.076], [4.644, 21.226, 12.091], [1.559, 5.13, 12.076], [4.648, 10.487, 12.08], [1.558, 15.861, 12.081], [5.544, 16.446, 11.316], [2.445, 0.368, 11.314], [5.548, 5.726, 11.302], [2.453, 11.086, 11.317], [5.282, 19.134, 11.307], [2.187, 3.05, 11.3], [5.285, 8.41, 11.312], [2.197, 13.771, 11.32], [1.55, 18.016, 11.313], [4.641, 1.938, 11.302], [1.555, 7.291, 11.311], [4.648, 12.648, 11.319], [3.095, 19.654, 10.488], [-0.001, 3.571, 10.484], [3.096, 8.928, 10.483], [0.003, 14.29, 10.481], [0.0, 0.0, 10.261], [3.094, 5.359, 10.261], [0.0, 10.718, 10.261], [3.094, 16.077, 10.261], [0.584, 19.331, 9.543], [3.678, 3.254, 9.543], [0.584, 8.613, 9.543], [3.678, 13.972, 9.543], [0.979, 16.624, 9.544], [4.073, 0.547, 9.544], [0.979, 5.906, 9.544], [4.073, 11.265, 9.544], [4.626, 17.635, 9.543], [1.531, 1.558, 9.543], [4.626, 6.917, 9.543], [1.531, 12.276, 9.543], [2.424, 18.264, 8.772], [5.518, 2.187, 8.772], [2.424, 7.546, 8.772], [5.518, 12.905, 8.772], [2.23, 20.923, 8.772], [5.324, 4.846, 8.772], [2.23, 10.205, 8.772], [5.324, 15.564, 8.772], [4.63, 19.762, 8.772], [1.536, 3.684, 8.772], [4.63, 9.044, 8.772], [1.536, 14.403, 8.772], [0.0, -0.0, 8.02], [3.095, 5.359, 8.02], [0.0, 10.718, 8.02], [3.095, 16.077, 8.02], [0.0, 17.863, 7.8], [3.094, 1.786, 7.8], [0.0, 7.145, 7.8], [3.094, 12.504, 7.8], [3.645, 21.104, 6.868], [0.551, 5.026, 6.868], [3.645, 10.386, 6.868], [0.551, 15.745, 6.868], [4.078, 18.446, 6.869], [0.984, 2.369, 6.869], [4.078, 7.728, 6.869], [0.984, 13.087, 6.869], [1.56, 19.4, 6.868], [4.654, 3.323, 6.868], [1.56, 8.682, 6.868], [4.654, 14.041, 6.868], [5.581, 20.04, 6.369], [2.487, 3.963, 6.369], [5.581, 9.322, 6.369], [2.487, 14.681, 6.369], [2.189, 17.301, 6.369], [5.283, 1.224, 6.369], [2.189, 6.583, 6.369], [5.283, 11.942, 6.369], [4.607, 16.25, 6.368], [1.513, 0.172, 6.368], [4.607, 5.532, 6.368], [1.513, 10.891, 6.368], [0.001, 17.863, 5.5], [3.095, 1.786, 5.5], [0.001, 7.145, 5.5], [3.095, 12.504, 5.5], [9.33, 16.064, 16.018], [8.212, 18.643, 17.11], [7.774, 21.718, 16.748], [8.29, 25.156, 16.809], [8.299, 28.293, 16.798], [6.223, 32.094, 16.029], [7.832, 35.121, 17.27], [5.842, 16.382, 17.423], [4.949, 19.704, 16.826], [5.094, 23.128, 16.866], [5.233, 26.454, 16.806], [4.854, 29.664, 17.204], [2.813, 32.007, 17.304], [4.856, 34.636, 17.281], [4.657, 14.713, 20.088], [4.8, 17.816, 19.977], [4.923, 20.881, 20.012], [4.883, 23.932, 19.898], [4.974, 26.989, 19.919], [4.943, 30.052, 20.095], [4.674, 33.05, 19.99], [7.772, 15.082, 20.067], [7.894, 18.114, 20.021], [8.022, 21.23, 19.88], [7.996, 24.261, 19.845], [8.04, 27.284, 20.004], [8.0, 30.323, 20.026], [7.79, 33.401, 19.999], [7.959, 15.999, 22.893], [7.959, 19.061, 22.893], [7.959, 22.123, 22.893], [7.959, 25.186, 22.893], [7.959, 28.248, 22.893], [7.959, 31.31, 22.893], [7.959, 34.373, 22.893], [4.865, 16.764, 22.893], [4.865, 19.826, 22.893], [4.865, 22.889, 22.893], [4.865, 25.951, 22.893], [4.865, 29.014, 22.893], [4.865, 32.076, 22.893], [4.865, 35.138, 22.893], [4.865, 14.467, 25.827], [4.865, 17.53, 25.827], [4.865, 20.592, 25.827], [4.865, 23.654, 25.827], [4.865, 26.717, 25.827], [4.865, 29.779, 25.827], [4.865, 32.841, 25.827], [7.959, 15.233, 25.827], [7.959, 18.295, 25.827], [7.959, 21.358, 25.827], [7.959, 24.42, 25.827], [7.959, 27.482, 25.827], [7.959, 30.545, 25.827], [7.959, 33.607, 25.827]]}, "work_of_adhesion_is_capped": "The calculated work to part is larger than the metal's own work of cohesion, so the work of adhesion is the latter. The work to part is the interface's, and a margin of under about 0.1 J/m² doesn't settle which would break first.", "notes_on_the_results": {"warnings": ["The first layer's atoms have moved sideways against one another by 1.0 Å in rms, so that layer has turned or rearranged under the rest of the film, and the results are for that structure. In PET-MAD this placing takes 1.52 J/m² to part, against a median of 1.46 for all 16.", "The first layer has been pulled out of shape. For 2 of its 14 Sn, the nearest atom of the film's other layers is 4.36 to 4.45 Å away, against 3.03 Å as it was laid. Parting the film just behind that layer wasn't calculated."]}, "run_times": ["search of a film's placings with PET-MAD (184 atoms): 267 s on 16 vCPUs (AMD EPYC).", "r²SCAN+rVV10 relaxation of a slab, 5 runs (56 to 184 atoms): 60 to 700 s each on 16 vCPUs (AMD EPYC)."]}